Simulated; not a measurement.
{"formula": "TlCuThSe3", "space_group": "Cmcm", "property": "dielectric response", "method": {"name": "r²SCAN perturbation theory for the field, and r²SCAN+rVV10 finite displacements for the vibrations, at 0 K", "program": "dft", "known_error": "In our tests against measurements, in r²SCAN, electronic permittivities over 5, in transition metals' compounds, were typically 16% too high (12 crystals), and static ones under 20 in those compounds were 13% off (10, mostly measured at room temperature)."}, "notes": ["Our six compounds of Cu had electronic permittivities 15 to 38% too high.", "The indices and the reflectance, at normal incidence, hold well below the gap and above the vibrations, and the polarisability is by Clausius and Mossotti's relation. A single permittivity is a mean over directions, and the single index and the reflectance follow from the mean electronic permittivity. The principal indices are listed lowest first, and the birefringence is their spread.", "Tensors have x along a and y in the plane of a and b, and a Born tensor is that of the atom at its site's listed position, with a row for each direction of the field. An element's sites are numbered in the structure's order.", "The listed frequencies are harmonic, at Γ and transverse, with each degenerate set given once. Stability away from Γ wasn't calculated.", "The values leave out spin–orbit coupling.", "The remaining notes are on the crystal's structure and ground state.", "r²SCAN+rVV10 puts Cu's and Ag's filled d levels too high, so such a compound's gap is typically 0.6 to 1.1 eV too narrow, and can close."], "values": {"static_permittivity": 18.6, "electronic_permittivity": 7.75, "ionic_permittivity": 10.9, "refractive_index": 2.78, "principal_refractive_indices": [2.627, 2.828, 2.89], "birefringence": 0.263, "reflectance_below_the_gap": 0.222, "electronic_polarisability_Å3_per_formula_unit": 26.7, "static_permittivity_tensor": [[19.8, 0, 0], [0, 14.9, 0], [0, 0, 21.2]], "electronic_permittivity_tensor": [[8.35, 0, 0], [0, 6.9, 0], [0, 0, 8.0]], "born_charges_e": [{"site": "Tl", "mean": 2.27, "tensor": [[2.2, 0, 0], [0, 2.77, 0], [0, 0, 1.85]]}, {"site": "Cu", "mean": 0.41, "tensor": [[0.6, 0, 0], [0, 0.51, 0], [0, 0, 0.11]]}, {"site": "Th", "mean": 4.88, "tensor": [[5.7, 0, 0], [0, 2.73, -0.15], [0, 0.57, 6.21]]}, {"site": "Se1", "mean": -2.54, "tensor": [[-1.89, 0, 0], [0, -1.7, 0], [0, 0, -4.03]]}, {"site": "Se2", "mean": -2.51, "tensor": [[-3.31, 0, 0], [0, -2.16, 0.35], [0, 0.8, -2.07]]}], "infrared_active_frequencies_cm-1": [26, 41, 51, 55, 69, 73, 83, 112, 127, 142, 147, 154, 176, 185, 186, 191], "permittivity_that_each_adds": [0.87, 1.16, 1.06, 2.1, 0.1, 0.01, 1.06, 0.01, 0.92, 1.61, 0.13, 0.68, 0.0, 0.26, 0.41, 0.45], "other_optical_frequencies_cm-1": [33, 38, 44, 47, 65, 66, 82, 123, 140, 140, 142, 144, 146, 155, 179, 184, 210], "highest_polar_longitudinal_frequency_cm-1": 223}, "structure": {"cell": {"a": 4.173, "b": 14.232, "c": 10.887}, "sites": [["Tl", "4c", 0, 0.2518, 0.25], ["Cu", "4c", 0, 0.5343, 0.25], ["Th", "4a", 0, 0, 0], ["Se", "4c", 0, 0.9328, 0.25], ["Se", "8f", 0, 0.367, 0.5664]], "relaxed_in": "r²SCAN+rVV10", "starting_structure": "a measured one from the Crystallography Open Database"}, "ground_state": {"method": "r²SCAN+rVV10", "program": "dft", "energy_above_hull_meV_per_atom": 0, "magnetic_order": "none"}, "notes_on_the_results": {"notes": ["Of the 10.9 that the ions add to the mean permittivity, 2.10 comes from the vibration at 55 cm⁻¹ (kinetic energy 67% Tl and 20% Se), 1.61 from that at 142 cm⁻¹ (71% Se and 28% Th) and 1.16 from that at 41 cm⁻¹ (71% Tl and 18% Th). The lowest vibration that adds 0.1 or more is at 26 cm⁻¹ (47% Tl, 33% Th and 18% Se), and adds 0.87. The polar vibrations' mean frequency, weighted by what each adds and taken over inverse squares, is 56 cm⁻¹.", "The lowest optical vibration's kinetic energy is 47% Tl, 33% Th and 18% Se, and the highest one's 100% Se.", "The structure's symmetry forbids piezoelectricity."]}, "run_times": {"this_property": ["r²SCAN+rVV10 finite-difference Γ-point phonons with their ground state (12 atoms, 81 k-points): 2.1 min on 16 vCPUs (AMD EPYC).", "r²SCAN DFPT permittivity and Born charges with their ground state (12 atoms, 81 k-points, further k-points of its own for the field's response): 39 s on 16 vCPUs (AMD EPYC).", "Together these used 44 vCPU-minutes."]}}